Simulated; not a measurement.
{"formula": "Sr2RhIr", "space_group": "Cm", "property": "Bader charges", "method": {"name": "r²SCAN+rVV10, with Bader's analysis of the density", "program": "our DFT code", "known_error": "In our tests on over 100 crystals, our DFT code's and VASP's mean charges of an element differed by 0.01 e in the median, and by about 0.3 e at most, in perchlorates, where our DFT code's match a calculation with all the electrons."}, "notes": ["A Bader charge is not an oxidation state: in a salt it's usually smaller, and in an alloy it also counts how the atoms share the space.", "Our own script averages the atoms' charges, and gives any maximum of the density on a bond between two like atoms of a non-metal or metalloid to those atoms.", "Electrons between the atoms, as in an electride, count as an atom's unless the density has a maximum there.", "The values leave out spin–orbit coupling.", "The remaining notes are on the crystal's structure and ground state.", "The magnetic orders were compared without spin–orbit coupling, which is strong on Rh and Ir, and can change which is lowest.", "r²SCAN+rVV10 can give a metal moments that are too large, or that the real one lacks, and can choose the wrong order."], "caution": "The crystal's structure or ground state is in some doubt; see the notes after the results.", "structure": {"cell": {"a": 7.513, "b": 4.271, "c": 8.501, "beta": 106.82}, "sites": [["Sr", "2a", 0, 0, 0], ["Sr", "2a", 0.1623, 0, 0.4961], ["Rh", "2a", 0.4181, 0, 0.2477], ["Ir", "2a", 0.7441, 0, 0.2484]], "relaxed_in": "r²SCAN+rVV10", "starting_structure": "a calculated one from the Alexandria database"}, "values": {"mean_charges_e": {"Sr": 1.02, "Rh": -0.84, "Ir": -1.19}, "mean_basin_volumes_Å3": {"Sr": 36.1, "Rh": 27.3, "Ir": 31.1}}, "ground_state": {"method": "r²SCAN+rVV10", "program": "our DFT code", "energy_above_hull_meV_per_atom": 59, "magnetic_order": "antiferromagnetic", "kind_of_order_is_decided_in_this_method": false}, "notes_on_the_results": {"notes": ["The remaining notes are on the crystal's structure and ground state.", "The crystal's structure is within 0.1 Å of space group R3m.", "The magnetic order is undecided, since the lowest states are too close to rank with confidence."]}, "run_times": {"this_property": ["Our DFT code, r²SCAN+rVV10 single point with Bader charges (8 atoms, 960 k-points, spin-polarised): 3.7 min on 16 vCPUs (AMD EPYC)."]}}